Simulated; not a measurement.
{"formula": "Cu(NH3)Cl", "space_group": "I2_13", "property": "electric field gradients and quadrupole couplings", "method": {"name": "r²SCAN+rVV10", "program": "dft", "known_error": "In our tests on 74 crystals, 83 quadrupole couplings of various elements lay typically 10% from the measured ones, and within 25% four times in five, though small ones can be far off."}, "notes": ["The gradients are for atoms at rest. Vzz is the tensor's principal value of largest size. A coupling is the size of eQVzz/h, for the isotope's tabulated quadrupole moment Q (Stone, IAEA, INDC(NDS)-0833, 2021).", "Our tests had no ²H, and no ¹⁴N in a molecule. Where water or a CH₃, NH₃ or NH₄ group turns, a measured coupling is an average, and can be far smaller.", "The remaining notes are on the crystal's structure and ground state.", "r²SCAN binds monovalent Cu in halides too weakly against divalent Cu and the metal, by 0.3 to 0.5 eV for each Cu atom in our tests against measurement. So it makes the real CuCl, CuBr and CuI unstable, and halides with less Cu too stable.", "r²SCAN+rVV10 puts Cu's and Ag's filled d levels too high, so such a compound's gap is typically 0.6 to 1.1 eV too narrow, and can close."], "caution": "The crystal's structure or ground state is in some doubt; see the notes after the results.", "structure": {"cell": {"a": 8.26}, "sites": [["Cu", "8a", 0.3718, 0.3718, 0.3718], ["N", "8a", 0.2404, 0.2404, 0.2404], ["H", "24c", 0.1609, 0.3075, 0.1732], ["Cl", "8a", 0.0183, 0.0183, 0.0183]], "relaxed_in": "r²SCAN+rVV10", "starting_structure": "a measured one from the Crystallography Open Database"}, "values": {"sites": {"Cu": {"Vzz_1e21_V_per_m2": -11.1, "asymmetry": 0.0, "Vzz_axis": "along ⟨111⟩ (along its bonds to Cl and N)", "isotope": "63Cu", "quadrupole_coupling_size_MHz": 58.9, "highest_NQR_line_MHz": 29.4}, "N": {"Vzz_1e21_V_per_m2": -4.42, "asymmetry": 0.0, "isotope": "14N", "quadrupole_coupling_size_MHz": 2.19, "highest_NQR_line_MHz": 1.64}, "H": {"Vzz_1e21_V_per_m2": 3.28, "asymmetry": 0.07, "isotope": "2H", "quadrupole_coupling_size_MHz": 0.227, "highest_NQR_line_MHz": 0.174}, "Cl": {"Vzz_1e21_V_per_m2": 8.88, "asymmetry": 0.0, "isotope": "35Cl", "quadrupole_coupling_size_MHz": 17.5, "highest_NQR_line_MHz": 8.77}}}, "ground_state": {"method": "r²SCAN+rVV10", "program": "dft", "energy_above_hull_meV_per_atom": 50, "magnetic_order": "none"}, "notes_on_the_results": {"notes": ["Among the atoms of Cu, Vzz lies along 4 different directions.", "By Löwdin's projections, Cu's d orbitals hold 9.75 electrons, and dxy + dx²−y² − (dxz + dyz)/2 − dz² is +0.21, with z along the axis of Vzz. These counts move charge from anions to cations, so they compare only between sites with like neighbours, and to about 0.03 electron. A positive imbalance makes Vzz more positive, but uneven p orbitals, which aren't counted, often outweigh it.", "The remaining notes are on the crystal's structure and ground state.", "Its volume ends 5% smaller than in the measured structure from which it began, which is beyond the usual error."]}, "run_times": {"this_property": ["r²SCAN+rVV10 single point with electric field gradients (24 atoms, 6×6×6 k-mesh): 8 s on 16 vCPUs (AMD EPYC).", "r²SCAN+rVV10 single point (24 atoms, 6×6×6 k-mesh): 15 s on 16 vCPUs (AMD EPYC).", "Together these used 6.1 vCPU-minutes."]}}